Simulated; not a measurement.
{"formula": "Mg5CrRh6", "space_group": "Immm", "property": "surface energy and work function", "of": {"face": "(0 0 1)", "termination": "Mg2Rh2, with MgCrRh2 at 2.15 Å beneath it as cut"}, "method": {"name": "r²SCAN on a slab", "program": "dft", "known_error": "In our r²SCAN tests on four faces of Fe and Ni, work functions were 0.25 to 1.0 eV too low, and Fe's mean surface energy matched measurement; other magnets' are untested."}, "notes": ["The slab was started in the crystal's magnetic order, and no other was tried at the face.", "The surface stress is rough: in our test on one face of a metal, it went from 0.8 to 1.9 N/m with the mesh and the thickness.", "The moments are sizes, for each element's outermost atoms, however deep those lie. Each is within a sphere whose radius is about 0.4 of its atom's shortest bond, so a change in that bond at the face changes the value by that alone.", "The cut breaks 30.0 Mg–Rh (2.69 to 2.70 Å), 15.0 Mg–Mg (3.05 to 3.06 Å) and 11.2 Rh–Rh (3.14 Å) bonds per nm², for the two new faces together.", "The slab is bare and stoichiometric. A learned potential (PET-OMat) chose its cut and starting positions, from which r²SCAN relaxed it. A reconstruction may have been missed, and no other thickness was tried.", "The remaining notes are on the crystal's structure and ground state.", "r²SCAN puts the magnetic metals Cr, Fe and Co too low in energy beside many of their compounds, so one that has been made can seem unstable, most of all where that element is among its competing phases.", "r²SCAN can give a metal moments that are too large, or that the real one lacks, and can choose the wrong order."], "structure": {"cell": {"a": 4.335, "b": 6.16, "c": 13.016}, "sites": [["Mg", "2a", 0, 0, 0], ["Mg", "4i", 0, 0, 0.3317], ["Mg", "4j", 0.5, 0, 0.1664], ["Cr", "2d", 0.5, 0, 0.5], ["Rh", "4h", 0, 0.2411, 0.5], ["Rh", "8l", 0, 0.2548, 0.1627]], "relaxed_in": "r²SCAN", "starting_structure": "a guess, made by putting other elements into another crystal's structure, and relaxing or resizing it with learned potentials", "slab": {"atoms": 48, "thickness_A": 13.0, "surface_cell": {"a": 6.16, "b": 8.67, "gamma": 90.0}}}, "values": {"surface_energy_J_per_m2": 1.6, "work_function_eV": 4.09, "tensile_surface_stress_averaged_over_directions_N_per_m": 1.2, "outer_atoms_move_out_from_slab_middle_A": {"Rh": -0.15, "Mg": {"least": 0.06, "greatest": 0.19}}, "moment_within_spheres_of_topmost_atoms_μB": {"Cr": 2.45}, "their_moment_within_spheres_in_the_crystal_μB": {"Cr": 2.61}}, "ground_state": {"method": "r²SCAN", "program": "dft", "energy_above_hull_meV_per_atom": 5, "magnetic_order": "antiferromagnetic"}, "run_times": {"this_property": ["The learned potential PET-OMat, first guess at the structure, which DFT may not use (24 atoms): 13 s on 4 vCPUs (AMD EPYC).", "The learned potential PET-OMat, screening and relaxations of candidate slabs, 3 runs (at most 96 atoms): from 1.7 min (1 face) to 6.2 min (10 faces) on 16 vCPUs (AMD EPYC), summing to 11 min.", "r²SCAN relaxation in a fixed cell, 5 runs (spin-polarised, cell with vacuum): from 2.8 min (48 atoms, 30 k-points, 4 steps) to 13 min (96 atoms, 18 k-points, 5 steps) on 16 vCPUs (Intel Xeon), summing to 37 min.", "r²SCAN single point, 9 runs (spin-polarised): from 52 s (24 atoms, 648 k-points) to 10 min (48 atoms, 81 k-points, cell with vacuum) on 16 vCPUs, summing to 45 min.", "Together these used 25 vCPU-hours.", "These runs were for 5 cuts of its faces together."]}}